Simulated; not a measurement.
{"property": "core-level binding energies and their shifts (XPS)", "surface": "bare C54-TiSi₂(001)", "species": "NF3 (nitrogen trifluoride), adsorbed whole. Its N is bonded to 1 Ti of the surface.", "structure_from": "r²SCAN+rVV10 in our DFT code relaxed it, after a search with a learned potential. It's the lowest structure found in which the adsorbate stays whole, but the search also met a lower product of a reaction. In that functional it lies at -0.57 eV from the clean slab and the free adsorbate.", "series": ["Core levels after adsorption of fluorinating gases on bare C54-TiSi₂(001), changing the gas", "Core levels after adsorption of the compounds MF3 on bare C54-TiSi₂(001), changing the central atom M", "Core levels after adsorption of NF3 on bare silicides and aluminides, changing the compound"], "slab": "The slab was cut from the bulk crystal, with 4 atomic layers. The lowest 2 are held at the bulk's places. Here its cell has 32 Ti, 64 Si, N and 3 F in all, on 1.57 nm², which makes 0.64 of the added species per nm². This four-layer slab takes a slight (2×1) distortion, which is calculated and not a measured one. The clean face is metastable, as a rearranged form of a slab of 96 atoms lies about 1.1 eV lower in r²SCAN+rVV10.", "definition": "A binding energy is the energy that takes one electron out of that atom's core shell, with the other electrons relaxed and the nuclei held, as in the main line of an X-ray photoelectron spectrum (XPS). It counts from the Fermi level. For a shift from a gas, the clean face's work function is added. A shift is this line less the other, so that a positive one is a higher binding energy. Its initial-state part is the change in the depth of the shell's Kohn–Sham level without a hole, and its final-state part is the rest, which is negative where the hole is better screened. Satellites, multiplets and vibrations are left out.", "method": "Plane-wave PAW DFT in VASP 6.6.1, in r²SCAN, RPBE and PBEsol, all on that one structure, with a cutoff of 450 eV, real-space projectors, Gaussian smearing of 0.15 eV, a Γ-centred 3×3 mesh, and the Coulomb kernel cut off across the vacuum. The PAW files are Ti_sv, Si_GW, N_GW and F. Each energy is the difference of two self-consistent total energies, with and without the hole (ΔSCF). The hole is spherical and has no spin, and the rest of the core is frozen. The runs have no spin. The electron goes to the Fermi level. Our own classical correction, for a charge and its mirror image with the calculated dipole, takes out the repulsion of the hole's periodic images. Charges are Bader's, from critic2, and count the hole's own. They're only a rough guide to a shift, since a hole makes its atom's basin swell, and the border between two atoms of one element moves easily. So a species' gain of Bader electrons overstates what the hole draws from the slab, most of all where its atom is bonded to the surface. A bond here is a distance within about 0.4 Å of the sum of two covalent radii.", "scale": "The calculation gives only differences, so each functional is made to match one measured line of each element, which no shift depends on: N 1s at 405.52 eV in NH3 gas (as given by Jana and Herbert, 2023); F 1s at 694.31 eV in HF gas (as given by Beach, 1985); Ti 2p3/2 at 453.8 eV from the Fermi level in titanium (as given by the X-Ray Data Booklet); Si 2p3/2 at 107.1 eV in SiH4 gas (our estimate from the 107.3 eV that Ozaki et al., 2016 give for Si 2p, which we take for the doublet's centre).", "known_errors": "Our lab check was on faces of metals, clean and with atoms or small molecules. r²SCAN missed 19 measured shifts of the substrate's own top atoms by 0.07 eV on average, or 20% of their mean size (RPBE by 0.06 eV and PBEsol by 0.06 eV), and by 0.1 at most, and had the right sign in 15 of the 15 of 0.2 eV or more. It missed 34 binding energies by 0.20 eV on average, or 0.05% (RPBE by 0.26 eV and PBEsol by 0.27 eV), and by 0.7 at most. In a change of those from one species or surface to another it missed by 0.29 eV, or 23% of the changes' mean size. That met our own marks. It had no case like this one, with such a species on this sort of substrate, so these values' errors may be larger. The scale of Ti is set in a metallic crystal, and carries over to other materials less well. On such scales r²SCAN's binding energies of gases were off from measurements by -0.1 to +0.1 eV for Sn, -1.2 to -0.3 eV for Ti, -1.1 to -0.3 eV for Cr, +0.3 to +0.4 eV for Fe and +0.2 to +0.9 eV for Co (at most 0.3%), and no other element was tested. A distance between such a line and another element's has that error too, and shifts between like compounds should be surer. On the molecules by which we chose the PAW files, r²SCAN's shifts differed on average from those of all-electron PySCF, whose whole core relaxes, by 0.04 eV for N (1%; 8 molecules; 0.02 eV in the final-state part alone), 0.03 eV for F (3%; 8 molecules; 0.01 eV in the final-state part alone), 0.09 eV for Ti (3%; 3 molecules; 0.10 eV in the final-state part alone) and 0.18 eV for Si (7%; 6 molecules; 0.11 eV in the final-state part alone). In tests on Al, Cu or Ru, a line moved by 0.02 eV on average and 0.07 at most with the holes twice as far apart, at the same coverage (6 holes, in PBEsol); by 0.01 eV on average and 0.02 at most with a finer k-mesh (6 holes, in PBEsol); by 0.04 eV on average and 0.14 at most with a cutoff of 600 eV and exact projectors (6 holes, in r²SCAN). At the top of a tall species the holes' distance moved one by 0.11 eV. No thicker slab of a metal was tested. No shift of a surface species from a free molecule was checked against measurements, and such a one also has the error of the face's vacuum level. The lines are for this coverage, and include the field of the species in the other cells. In three PBEsol tests outside metals, a quarter of the coverage moved a line by 0.14 to 0.37 eV, or 14 to 27% of the species' change to the vacuum level. A line also depends on its structure: bonds 0.02 Å shorter moved one molecule's Hf 4f by 0.22 eV.", "substrate": {"about": "Its own lines are of a hole in a supercell of 108 atoms of the bulk crystal, at the slab's calculated lattice. The scales' crystals have lattices of their own, so even a pure metal's line can differ a little from the one that sets its scale.", "binding_energy_eV": {"Ti 2p3/2": {"r²SCAN": 453.35, "RPBE": 453.39, "PBEsol": 453.36}, "Si 2p3/2": {"r²SCAN": 98.97, "RPBE": 99.08, "PBEsol": 99.16}}, "clean_face's_work_function_eV": {"r²SCAN": 3.76, "RPBE": 3.66, "PBEsol": 3.84}, "work_function_with_the_species_in_r²SCAN_eV": 3.71}, "lines": [{"line": "N 1s", "atom": "N1", "which_is": "N in NF3, bonded to 3 F, and to Ti of the surface", "atoms_like_it_with_itself": 1, "bond_lengths_ang": {"F": [1.37, 1.38, 1.4], "surface Ti": [2.37]}, "height_over_the_clean_face's_outermost_heavy_atom_ang": 2.4, "binding_energy_eV": {"r²SCAN": 405.22, "RPBE": 404.83, "PBEsol": 404.97}, "shifts": [{"from": "free NF3's N bonded to 3 F", "eV": {"r²SCAN": -5.22, "RPBE": -5.39, "PBEsol": -5.32}, "initial-state_part_in_r²SCAN_eV": 0.75, "final-state_part_in_r²SCAN_eV": -5.97}], "in_r²SCAN": {"bader_charge_without_and_with_the_hole_e": [0.76, 0.27], "species'_gain_of_bader_electrons_with_the_hole": 1.12, "correction_for_the_hole's_images_already_included_eV": 0.0}}, {"line": "F 1s", "atom": "F2", "which_is": "F in NF3, bonded to N", "atoms_like_it_with_itself": 3, "bond_lengths_ang": {"N": [1.38]}, "height_over_the_clean_face's_outermost_heavy_atom_ang": 3.0, "binding_energy_eV": {"r²SCAN": 686.74, "RPBE": 686.62, "PBEsol": 686.68}, "shifts": [{"from": "free NF3's F bonded to N", "eV": {"r²SCAN": -4.29, "RPBE": -4.32, "PBEsol": -4.25}, "initial-state_part_in_r²SCAN_eV": 0.38, "final-state_part_in_r²SCAN_eV": -4.67}], "in_r²SCAN": {"bader_charge_without_and_with_the_hole_e": [-0.3, 0.11], "species'_gain_of_bader_electrons_with_the_hole": 0.91, "range_of_the_like_atoms'_initial-state_shifts_from_this_one_eV": [-0.15, 0.04], "correction_for_the_hole's_images_already_included_eV": 0.0}}, {"line": "Ti 2p3/2", "atom": "Ti3", "which_is": "surface Ti bonded to 8 Si, and to N of the species", "atoms_like_it_with_itself": 1, "bond_lengths_ang": {"Si": "2.54 to 2.89", "species N": [2.37]}, "height_over_the_clean_face's_outermost_heavy_atom_ang": 0.0, "binding_energy_eV": {"r²SCAN": 453.75, "RPBE": 453.77, "PBEsol": 453.75}, "shifts": [{"from": "the substrate's own line", "eV": {"r²SCAN": 0.4, "RPBE": 0.38, "PBEsol": 0.39}, "initial-state_part_in_r²SCAN_eV": 0.75, "final-state_part_in_r²SCAN_eV": -0.35}], "in_r²SCAN": {"bader_charge_without_and_with_the_hole_e": [1.24, 0.84], "correction_for_the_hole's_images_already_included_eV": 0.0}}], "agreement_of_the_functionals": {"shifts_whose_sign_they_agree_on": 3, "shifts_whose_sign_they_disagree_on": 0, "their_mean_span": "0.09 eV, or 3% of the shifts' mean size"}, "clean_face's_top_atoms'_binding_energies_in_r²SCAN_eV": ["Ti bonded to 8 Si, 0.1 Å deep: 453.74", "Ti bonded to 10 Si, 2.2 Å deep: 453.35", "Ti bonded to 10 Si, 2.1 Å deep: 453.68"], "structure": {"about": "In Å, with z along the outward normal. The atoms with lines are numbered, and the rest of the species and the slab's nearest atoms follow.", "cell_ang": [[12.547, 0.0, 0.0], [-1.763, 12.492, 0.0], [0.0, 0.0, 20.0]], "atoms": ["N1 0.00 0.00 0.00", "F2 1.03 -0.65 0.65", "Ti3 0.07 0.03 -2.37", "F -0.03 1.21 0.65", "F -1.12 -0.64 0.55", "Si -0.34 1.34 -4.51", "Si 0.60 -1.28 -4.54", "Si 0.95 -2.41 -2.42", "Si 1.97 1.96 -2.36", "Si -2.61 0.74 -2.43", "Si 2.85 -0.43 -2.37", "Si -0.78 2.72 -2.35", "Si -1.58 -2.35 -2.44", "Ti -2.10 -0.80 -4.46", "Ti 2.39 0.76 -4.57"]}, "run_times": ["the ground state of a slab in VASP, in PBEsol and then RPBE and then r²SCAN (100 atoms): 1,752 s on 16 vCPUs (AMD EPYC).", "a core hole of a slab in VASP, in PBEsol and then RPBE and then r²SCAN, 3 runs (100 atoms): 3,025 to 5,429 s each on 16 vCPUs (AMD EPYC)."]}